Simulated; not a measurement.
{"formula": "C11H10Cl2N2O4", "space_group": "P-1", "property": "orbital make-up of the electronic states", "method": {"name": "r²SCAN+rVV10, with Löwdin's projections of the states", "program": "our DFT code", "known_error": "In our tests on 61 crystals, our DFT code and VASP agreed within 0.05 eV on a centre and 1 point on a share nine times in ten, but another choice of orbitals often changes a share by 10 to 60% of itself, and typically moves a centre by 0.1 eV, or by 0.3 for an early metal's d and 0.7 for a metal's p."}, "notes": ["Our DFT code projects the states on free atoms' orbitals, made orthogonal by Löwdin's method, and our own script averages over energy, so counts and shares are approximate.", "A shell's centre is the mean energy of the middle 80% of its filled states, over all its element's atoms, and its marks are the means around their 10% and 90% points. Its count includes its share of the bonds, so a formally empty shell has one too.", "Energies are from the valence-band top, and states are counted down to −12 eV. A shell may have gaps between its marks, so its centre is a mean and needn't be a level. Weight in a distant band can pull a mark far out, and the centre too.", "The shares of the highest filled and the lowest empty state are means over any states that are degenerate with them. Those within 0.3 eV can differ, since a flatter band nearby can outweigh that state.", "The rest of the states lies in shells that aren't named, such as most elements' outer s, or in no orbital, as between the atoms.", "The remaining notes are on the crystal's structure and ground state.", "In a crystal of molecules, the gap in r²SCAN+rVV10 was typically 35 to 45% narrower than by G₀W₀ in our tests."], "caution": "Some of these results are doubtful; see the notes after them.", "structure": {"cell": {"a": 7.003, "b": 8.488, "c": 11.25, "alpha": 98.74, "beta": 104.86, "gamma": 104.88}, "sites": [["C", "2i", 0.0146, 0.1695, 0.4074], ["C", "2i", 0.0192, 0.304, 0.3349], ["C", "2i", 0.1393, 0.3231, 0.9317], ["C", "2i", 0.1584, 0.6156, 0.354], ["C", "2i", 0.1791, 0.4698, 0.411], ["C", "2i", 0.1807, 0.1855, 0.9749], ["C", "2i", 0.239, 0.4857, 0.0063], ["C", "2i", 0.2977, 0.7828, 0.4244], ["C", "2i", 0.3246, 0.2137, 0.0922], ["C", "2i", 0.3806, 0.5066, 0.1233], ["C", "2i", 0.4268, 0.3735, 0.1696], ["H", "2i", 0.0447, 0.261, 0.2452], ["H", "2i", 0.103, 0.0632, 0.6043], ["H", "2i", 0.0844, 0.8294, 0.2354], ["H", "2i", 0.1087, 0.0603, 0.915], ["H", "2i", 0.1381, 0.6853, 0.6922], ["H", "2i", 0.1691, 0.4942, 0.5072], ["H", "2i", 0.2084, 0.5919, 0.9723], ["H", "2i", 0.3358, 0.4602, 0.4229], ["H", "2i", 0.4605, 0.6061, 0.739], ["H", "2i", 0.4671, 0.098, 0.4344], ["O", "2i", 0.1044, 0.9803, 0.6603], ["O", "2i", 0.1098, 0.1983, 0.5205], ["O", "2i", 0.2902, 0.9127, 0.3878], ["O", "2i", 0.4338, 0.7853, 0.531], ["N", "2i", -0.0001, 0.709, 0.1877], ["N", "2i", 0.0232, 0.586, 0.243], ["Cl", "2i", 0.3848, 0.044, 0.1424], ["Cl", "2i", 0.4885, 0.2926, 0.7851]], "relaxed_in": "r²SCAN+rVV10", "starting_structure": "a measured one from the Crystallography Open Database"}, "values": {"filled_shells": {"C 2p": {"electrons_per_atom": 2.5, "centre_eV": -5.52, "lower_mark_eV": -9.3, "upper_mark_eV": -1.4}, "H 1s": {"electrons_per_atom": 0.6, "centre_eV": -6.29, "lower_mark_eV": -10.3, "upper_mark_eV": -3.5}, "O 2p": {"electrons_per_atom": 4.6, "centre_eV": -4.83, "lower_mark_eV": -8.9, "upper_mark_eV": -2.0}, "N 2p": {"electrons_per_atom": 3.3, "centre_eV": -5.57, "lower_mark_eV": -10.9, "upper_mark_eV": -0.9}, "Cl 3p": {"electrons_per_atom": 5.1, "centre_eV": -3.48, "lower_mark_eV": -6.8, "upper_mark_eV": -1.7}}, "shares_within_0.3_eV_of_the_valence_band_top_percent": {"C 2p": 62, "N 2p": 27, "O 2p": 5, "H 1s": 3, "Cl 3p": 2, "the rest": 1}, "shares_within_0.3_eV_of_the_conduction_band_bottom_percent": {"C 2p": 46, "N 2p": 31, "O 2p": 17, "H 1s": 1, "Cl 3p": 1, "the rest": 4}, "shares_of_the_highest_filled_state_percent": {"C 2p": 63, "N 2p": 26, "O 2p": 5, "H 1s": 3, "Cl 3p": 2, "the rest": 1}, "shares_of_the_lowest_empty_state_percent": {"C 2p": 47, "N 2p": 30, "O 2p": 16, "H 1s": 1, "Cl 3p": 1, "the rest": 5}}, "ground_state": {"method": "r²SCAN+rVV10", "program": "our DFT code", "energy_above_hull_meV_per_atom": 280, "magnetic_order": "none"}, "notes_on_the_results": {"notes": ["What a shell has below the lowest energy that is counted, as in the 2s bands of N, O and F, is left out, so its count can be short. That limit may run through a band here, so the marks and centres of H 1s and N 2p may depend on it.", "The remaining notes are on the crystal's structure and ground state.", "Its volume ends 8% smaller than in the measured structure from which it began. The calculation leaves out thermal and zero-point expansion."]}, "run_times": {"this_property": ["Our DFT code, r²SCAN+rVV10 single point with density of states (58 atoms, 48 k-points, 378-point k-mesh for the density of states): 5.2 min on 16 vCPUs (Intel Xeon)."]}}